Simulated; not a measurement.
{"formula": "CaLa3Rh2Si6", "space_group": "P6/mmm", "property": "plasma frequency and Fermi velocity", "method": {"name": "r²SCAN", "program": "The DFT code and BoltzTraP2 26.3.1", "known_error": "In our tests on 28 metals, its plasma frequencies missed the measured ones by 13% in the median and were mostly too high, most of all in the magnets Fe and FeSn, at 1.7 and 2.6 times the measured."}, "notes": ["BoltzTraP2 interpolated the bands from 480 irreducible k-points. The sums over the Fermi surface are at 300 K, without spin–orbit coupling. The plasma frequency is Drude's, unscreened. All electrons are taken to have one mean free path λ, which isn't calculated. Correlations that make electrons heavier are left out."], "values": {"plasma_frequency_eV": 2.75, "rms_fermi_velocity_1e5_m_per_s": 4.29, "resistivity_times_mean_free_path_1e-16_ohm_m2": 29.8, "lowest_plasma_frequency_eV": 2.72, "highest_plasma_frequency_eV": 2.82, "resistivity_times_mean_free_path_along_best_axis_1e-16_ohm_m2": 24.6, "resistivity_times_mean_free_path_along_worst_axis_1e-16_ohm_m2": 33.3}, "structure": {"cell": {"a": 8.271, "c": 4.341}, "sites": [["Ca", "1a", 0, 0, 0], ["La", "3f", 0.5, 0, 0], ["Rh", "2d", "1/3", "2/3", 0.5], ["Si", "6m", 0.1662, 0.3324, 0.5]], "relaxed_in": "r²SCAN", "starting_structure": "a calculated one, made by putting other elements into a structure from the Materials Project or the Crystallography Open Database and relaxing it with the learned potential PET-OMat"}, "ground_state": {"method": "r²SCAN", "program": "dft", "energy_above_hull_meV_per_atom": 28, "magnetic_order": "none"}, "notes_on_the_results": {"notes": ["The plasma frequency is 2.72 eV in the ab plane and 2.82 along c, with a root mean square of 2.75. On their own k-mesh, these sums have 0.34 states per eV and atom at the Fermi level.", "The resistivity times λ is 33.3 × 10⁻¹⁶ Ω m² in the ab plane and 24.6 along c, with a harmonic mean of 29.8."]}, "run_times": {"this_property": ["r²SCAN single point with band energies (12 atoms, 225 k-points, bands at 42 k-points): 26 s on 4 vCPUs (AMD EPYC).", "r²SCAN single point with band energies, 6 runs (12 atoms, 225 k-points): from 9 s (bands at 80 k-points) to 24 s (bands at 320 k-points) on 16 vCPUs (AMD EPYC), summing to 99 s.", "BoltzTraP2, band interpolation and Boltzmann transport, 4 runs (12 atoms, 8 bands): from 3 s (80 irreducible k-points) to 8 s (480 irreducible k-points) on 4 vCPUs (AMD EPYC), summing to 20 s.", "Together these used 29 vCPU-minutes."]}}